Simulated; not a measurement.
{"formula": "AgCrHfS4", "space_group": "Imma", "property": "surface energy and band edges", "of": {"face": "(1 0 1)", "termination": "half a plane of Cr, with Ag at 0.82 Å beneath it as cut"}, "method": {"name": "r²SCAN on a slab, with HSE06 for the band edges that are marked so", "program": "dft", "known_error": "Magnets with a gap are untested, and on ten faces of other crystals ionisation energies were on average 0.8 eV too low in r²SCAN and 0.4 eV off in HSE06, and up to 1.7 and 1.1 too low."}, "notes": ["The slab was started in the crystal's magnetic order, and no other was tried at the face.", "The band edges are the crystal's own, and leave out the face's states in the gap.", "The moments are sizes, for each element's outermost atoms, however deep those lie. Each is within a sphere whose radius is about 0.4 of its atom's shortest bond, so a change in that bond at the face changes the value by that alone.", "The cut leaves half of one plane on each side, and a face that ends in a whole plane can have very different values.", "The cut breaks 6.3 Cr–S (2.44 to 2.46 Å) and 4.2 Ag–S (2.50 Å) bonds per nm², for the two new faces together.", "The slab's atoms weren't shaken in DFT, so any distortion that orders the orbitals at the face may have been missed. In our tests with a U on six faces whose ions have a choice of orbitals, shaking lowered two surface energies, by 12 and 23%.", "The slab is bare and stoichiometric. A learned potential (PET-OMat) chose its cut and starting positions, from which r²SCAN relaxed it, with its middle held. A reconstruction may have been missed.", "The values leave out spin–orbit coupling.", "The remaining notes are on the crystal's structure and ground state.", "r²SCAN can choose the wrong magnetic order, or give one to a crystal that really has none."], "caution": "Some of these results are doubtful; see the notes after them.", "structure": {"cell": {"a": 7.363, "b": 7.47, "c": 10.381}, "sites": [["Ag", "4e", 0, 0.25, 0.6371], ["Cr", "4c", 0.25, 0.25, 0.25], ["Hf", "4a", 0, 0, 0], ["S", "8h", 0, 0.0348, 0.2436], ["S", "8i", 0.2352, 0.25, 0.0132]], "relaxed_in": "r²SCAN", "starting_structure": "a calculated one from the Materials Project", "slab": {"atoms": 84, "thickness_A": 18.0, "surface_cell": {"a": 7.47, "b": 12.73, "gamma": 90.0}}}, "values": {"surface_energy_J_per_m2": 0.7, "ionisation_energy_eV": 4.99, "electron_affinity_eV": 3.94, "ionisation_energy_hse06_eV": 5.25, "electron_affinity_hse06_eV": 3.63, "gap_at_face_eV": 0.23, "empty_surface_states_below_conduction_bottom_eV": 0.83, "tensile_surface_stress_averaged_over_directions_N_per_m": -0.4, "outer_atoms_move_out_from_slab_middle_A": {"Cr": -0.56}, "moment_within_spheres_of_topmost_atoms_μB": {"Cr": 2.78}, "their_moment_within_spheres_in_the_crystal_μB": {"Cr": 2.79}}, "ground_state": {"method": "r²SCAN", "program": "dft", "energy_above_hull_meV_per_atom": 3, "magnetic_order": "antiferromagnetic"}, "notes_on_the_results": {"notes": ["Relaxing moves Ag atoms by up to 1.2 Å, so the values are of a face that has rearranged, and may no longer end as it was cut.", "The remaining notes are on the crystal's structure and ground state.", "Learned potentials relaxed some other structures of this formula and put them higher, and DFT didn't calculate them, so one may still be lower.", "Without a U, the gap in r²SCAN of a compound with moments on an open d shell can be several times too narrow."]}, "run_times": {"this_property": ["The learned potential PET-OMat, first guess at the structure, which DFT may not use (28 atoms): 11 s on 4 vCPUs (AMD EPYC).", "The learned potential PET-OMat, screening and relaxations of candidate slabs, 4 runs: from 95 s (at most 96 atoms, 1 face) to 7.7 min (at most 168 atoms, 5 faces) on 16 vCPUs, summing to 16 min.", "r²SCAN single point, 14 runs (spin-polarised): from 8 s (28 atoms, 3×3×3 k-mesh) to 8.8 min (56 atoms, 224 k-points) on 16 vCPUs, summing to 31 min.", "r²SCAN single point, 4 runs (spin-polarised): from 83 s (28 atoms, 20 k-points) to 7.7 min (28 atoms, 72 k-points) on 4 vCPUs, summing to 15 min.", "r²SCAN relaxation in a fixed cell, 5 runs (spin-polarised, cell with vacuum): from 50 s (28 atoms, 9 k-points, 5 steps) to 11 min (84 atoms, 6 k-points, 6 steps) on 16 vCPUs (Intel Xeon), summing to 23 min.", "r²SCAN relaxation in a fixed cell (56 atoms, 4 k-points, spin-polarised, cell with vacuum, 5 steps): 6 s on one H100 GPU.", "r²SCAN single point with band energies, 3 runs (spin-polarised, cell with vacuum): from 3.0 min (56 atoms, 16 k-points, bands at 16 k-points) to 11 min (84 atoms, 4 k-points, bands at 14 k-points) on 16 vCPUs (Intel Xeon), summing to 23 min.", "r²SCAN single point with band energies (28 atoms, 18 k-points, bands at 1 k-point, spin-polarised): 61 s on 4 vCPUs (Intel Xeon).", "HSE06 single point with band energies (28 atoms, 18 k-points, bands at 2 k-points, spin-polarised): 2.0 min on 32 vCPUs (Intel Xeon).", "HSE06 single point, 3 runs (spin-polarised, cell with vacuum): from 4.7 min (28 atoms, 9 k-points) to 29 min (56 atoms, 6 k-points) on 16 vCPUs (Intel Xeon), summing to 42 min.", "Together these used 38 vCPU-hours and 6 s of an H100.", "These runs were for 4 cuts of its faces together."]}}